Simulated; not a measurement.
{"formula": "Eu2GeO4(CO3)", "space_group": "P-1", "property": "Bader charges", "method": {"name": "r²SCAN, with Bader's analysis of the density", "program": "our DFT code", "known_error": "In our tests on over 100 crystals, our DFT code's and VASP's mean charges of an element differed by 0.01 e in the median, and by about 0.3 e at most, in perchlorates, where our DFT code's match a calculation with all the electrons."}, "notes": ["A Bader charge is not an oxidation state: in a salt it's usually smaller, and in an alloy it also counts how the atoms share the space.", "Our own script averages the atoms' charges, and gives any maximum of the density on a bond between two like atoms of a non-metal or metalloid to those atoms.", "The remaining notes are on the crystal's structure and ground state.", "r²SCAN puts Eu's filled 4f levels too high, which narrows the gap of a compound of divalent Eu or closes it, and its volume can be 5% too small. It also binds trivalent Eu too weakly, by about 0.6 eV for each Eu atom beyond its usual error, in our test against measurement.", "Beside the open 4f shell of trivalent Ce, Eu or Yb, the gap in r²SCAN usually opens at the 4f levels, and was 4 to 8 times too narrow in our tests on five oxides.", "r²SCAN can choose the wrong magnetic order, or give one to a crystal that really has none."], "caution": "The crystal's structure or ground state is in some doubt; see the notes after the results.", "values": {"mean_charges_e": {"Eu": 2.18, "Ge": 2.44, "C": 2.39, "O": -1.31}, "mean_basin_volumes_Å3": {"Eu": 14.9, "Ge": 8.0, "C": 2.9, "O": 13.9}}, "structure": {"cell": {"a": 6.675, "b": 6.78, "c": 6.877, "alpha": 97.43, "beta": 115.93, "gamma": 92.08}, "sites": [["Eu", "2i", 0.2431, 0.3277, 0.3163], ["Eu", "2i", 0.2522, 0.0873, 0.7996], ["Ge", "2i", 0.2379, 0.8401, 0.2577], ["C", "2i", 0.3027, 0.5918, 0.7709], ["O", "2i", 0.0317, 0.2514, 0.9431], ["O", "2i", 0.1602, 0.7185, 0.7571], ["O", "2i", 0.1628, 0.0251, 0.4168], ["O", "2i", 0.2302, 0.4102, 0.67], ["O", "2i", 0.3778, 0.6612, 0.4092], ["O", "2i", 0.3913, 0.9828, 0.1639], ["O", "2i", 0.4878, 0.3538, 0.1215]], "relaxed_in": "r²SCAN", "starting_structure": "a guess, made by putting other elements into another crystal's structure, and relaxing or resizing it with learned potentials"}, "ground_state": {"method": "r²SCAN", "program": "our DFT code", "energy_above_hull_meV_per_atom": 0, "magnetic_order": "ferromagnetic"}, "notes_on_the_results": {"notes": ["The remaining notes are on the crystal's structure and ground state.", "Its Eu has a moment of about 6 μB, which marks it as trivalent, or nearly so. The real trivalent ion has no moment in its ground state, since its orbital moment, which is left out here, cancels its spin. r²SCAN also puts its one empty majority-spin 4f level at or just above the Fermi level, which closes any real gap or makes it far too narrow."]}, "run_times": {"this_property": ["Our DFT code, r²SCAN single point with Bader charges (22 atoms, 168 k-points, spin-polarised): 5.5 min on 32 vCPUs (AMD EPYC)."]}}